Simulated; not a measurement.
{"formula": "CdSe", "space_group": "P6_3mc", "property": "point defect", "of": {"defect": "In on Cd's site", "site": ["Cd", "2b", "1/3", "2/3", 0.2501]}, "method": {"name": "HSE06 supercell at one k-point, with the atoms held where r²SCAN+rVV10 left them after a search in PBEsol, and corrected for its size", "program": "VASP 6.6.1, with our DFT code for the band gap and the permittivities, and pydefect 0.10.1 for the correction", "known_error": "Twenty donors' levels were 0.13 eV from measured ones on average, but the eight deeper than 0.1 eV were 0.3 off and the worst 1.2."}, "notes": ["Charges from +1 to −1 were calculated, in a supercell of 56 atoms whose images lie 11.4 Å apart. There, at one mean-value k-point, away from Γ, VASP relaxed eleven defect structures with PBEsol, and then, with r²SCAN+rVV10, the best at each charge that the defect held. A relaxation stops, often at its first step in the second functional, once it is predicted to gain under 4 meV more in the first or 8 meV in the second, and that gain is counted. One that runs out of steps may have up to 50 meV left. The size correction (after Kumagai and Oba) uses a static permittivity of 9.7 to 9.9 by axis. Of two sites it is on the one that is lowest at a charge of +1, by 0.00 eV in PBEsol. Its other charges were started only there, and on another site its levels may differ.", "Only the nearest neighbours are listed, so longer bonds may be left out.", "A shallow level's depth isn't the hybrid's own, since the model takes its mass and permittivity from the study in r²SCAN.", "The remaining notes are on the crystal's structure and ground state.", "A crystal with this formula and space group has been made, but this one began from another, predicted structure, and needn't have the same arrangement of atoms."], "caution": "The crystal's structure or ground state is in some doubt; see the notes after the results.", "structure": {"cell": {"a": 4.316, "c": 14.081}, "sites": [["Cd", "2a", 0, 0, 0], ["Cd", "2b", "1/3", "2/3", 0.2501], ["Se", "2a", 0, 0, 0.1877], ["Se", "2b", "1/3", "2/3", 0.4379]], "relaxed_in": "r²SCAN+rVV10", "starting_structure": "a calculated one from the Open Quantum Materials Database"}, "values": {"host_band_gap_eV": 1.55, "stable_charges": [1, 0], "transition_levels": [{"charges": "+1/0", "above_valence_band_eV": 1.54, "below_conduction_band_eV": 0.02, "kind": "shallow donor"}]}, "ground_state": {"method": "r²SCAN+rVV10", "program": "our DFT code", "energy_above_hull_meV_per_atom": 0, "magnetic_order": "none"}, "notes_on_the_results": {"notes": ["VASP then ran HSE06 on two of the defect's structures and on the perfect cell, with the atoms held. Those are the states that were stable in r²SCAN or might become so, and the hybrid hasn't tested any other charge. The valence-band top is the perfect cell's highest level, moved by r²SCAN's step from its k-point to the true top, and the gap of 1.6 eV is HSE06's by our DFT code.", "As the Fermi level rises through the gap, the defect's charge goes from +1 to 0. (+1/0) is shallow: no deeper state of its electron was found, and a hydrogen-like model with a calculated band mass of 0.11 free-electron masses binds it by roughly 0.016 eV. No negative state was found to be stable in the gap.", "Counting from the valence-band top, the study from r²SCAN+rVV10's energies, in the same gap, has (+1/0) shallow, about 0.016 eV from the conduction-band bottom by a hydrogen-like model.", "At a charge of +1, it has 4 Se at 2.60 Å, where Cd had 4 Se at 2.64 Å.", "At a charge of −1 the extra electrons spread widely from each of the search's usual starting structures that settled in PBEsol, whose conduction band lies too low. So four distorted starting structures were relaxed again at a k-point where that band lies 0.90 eV higher. The lowest structure that kept those electrons localised was relaxed in r²SCAN+rVV10 at the usual k-point, and kept them there too.", "The remaining notes are on the crystal's structure and ground state.", "At its size, the gap in r²SCAN+rVV10 is typically 20 to 40% too narrow, by our tests, and can be under half the real one."]}, "run_times": {"this_property": ["Our DFT code, r²SCAN single point, 2 runs (8 atoms): 8 s (54 k-points) and 14 s (243 k-points) on 4 vCPUs (AMD EPYC).", "Our DFT code, r²SCAN single point with band energies, 3 runs (8 atoms): from 9 s (54 k-points, bands at 3 k-points) to 13 s (54 k-points, bands at 46 k-points) on 4 vCPUs (AMD EPYC), summing to 34 s.", "Our DFT code, HSE06 single point (8 atoms, 98 k-points): 45 s on 16 vCPUs (AMD EPYC).", "Our DFT code, r²SCAN DFPT Γ-point phonons, permittivity and Born charges with their ground state (8 atoms, 147 k-points, 400-point k-mesh for the density and further k-points of its own for the field's response): 86 s on 16 vCPUs (AMD EPYC).", "pydefect, finite-size charge corrections, 15 runs: 2 to 3 s each on 4 vCPUs, summing to 33 s.", "Its runs, timed or not, include those on the perfect crystal, and the semilocal search for the defect's structures."]}}